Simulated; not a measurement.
{"formula": "Rb3Y3TiSe8", "space_group": "R-3m", "property": "orbital make-up of the electronic states", "method": {"name": "r²SCAN+rVV10, with Löwdin's projections of the states", "program": "our DFT code", "known_error": "In our tests on 61 crystals, our DFT code and VASP agreed within 0.05 eV on a centre and 1 point on a share nine times in ten, but another choice of orbitals often changes a share by 10 to 60% of itself, and typically moves a centre by 0.1 eV, or by 0.3 for an early metal's d and 0.7 for a metal's p."}, "notes": ["Our DFT code projects the states on free atoms' orbitals, made orthogonal by Löwdin's method, and our own script averages over energy, so counts and shares are approximate.", "A shell's centre is the mean energy of the middle 80% of its filled states, over all its element's atoms, and its marks are the means around their 10% and 90% points. Its count includes its share of the bonds, so a formally empty shell has one too.", "Energies are from the valence-band top, and states are counted down to −17 eV. A shell may have gaps between its marks, so its centre is a mean and needn't be a level. Weight in a distant band can pull a mark far out, and the centre too.", "The shares of the highest filled and the lowest empty state are means over any states that are degenerate with them. Those within 0.3 eV can differ, since a flatter band nearby can outweigh that state.", "The rest of the states lies in shells that aren't named, such as most elements' outer s, or in no orbital, as between the atoms. Most metals' empty p shells aren't projected on, so their neighbours' counts and shares take in part of that weight.", "The d shell of Y is wide enough to take in part of the neighbours' states, so its weight in the filled states can be too high.", "These states are calculated without spin–orbit coupling, which would split Rb 4p and Se 4p.", "The remaining notes are on the crystal's structure and ground state.", "The gap in r²SCAN+rVV10 is typically 20 to 30% too narrow, by our tests."], "structure": {"cell": {"a": 8.122, "c": 24.168}, "sites": [["Rb", "9d", 0.5, 0, 0.5], ["Y", "9e", 0.5, 0, 0], ["Ti", "3a", 0, 0, 0], ["Se", "6c", 0, 0, 0.2671], ["Se", "18h", 0.1539, 0.8461, 0.0619]], "relaxed_in": "r²SCAN+rVV10", "starting_structure": "a calculated one from the Alexandria database"}, "values": {"filled_shells": {"Rb 4p": {"electrons_per_atom": 6.0, "centre_eV": -10.71, "lower_mark_eV": -11.2, "upper_mark_eV": -10.5}, "Y 4d": {"electrons_per_atom": 1.8, "centre_eV": null, "lower_mark_eV": null, "upper_mark_eV": -1.1}, "Ti 3d": {"electrons_per_atom": 2.5, "centre_eV": -2.29, "lower_mark_eV": null, "upper_mark_eV": -1.5}, "Se 4p": {"electrons_per_atom": 4.8, "centre_eV": -1.82, "lower_mark_eV": -3.1, "upper_mark_eV": -0.6}}, "shares_within_0.3_eV_of_the_valence_band_top_percent": {"Se 4p": 94, "Y 4d": 3, "Ti 3d": 1, "the rest": 2}, "shares_within_0.3_eV_of_the_conduction_band_bottom_percent": {"Ti 3d": 80, "Se 4p": 11, "Y 4d": 4, "the rest": 4}, "shares_of_the_highest_filled_state_percent": {"Se 4p": 99, "the rest": 1}, "shares_of_the_lowest_empty_state_percent": {"Ti 3d": 75, "Y 4d": 12, "Se 4p": 8, "the rest": 5}}, "ground_state": {"method": "r²SCAN+rVV10", "program": "our DFT code", "energy_above_hull_meV_per_atom": 45, "magnetic_order": "none"}, "notes_on_the_results": {"notes": ["Part of Y 4d lies far down, among the s bands, which pull its lower mark down to −11.1 eV, and can pull its centre too, which comes out at −2.91 eV, so neither is given as a value.", "Part of Ti 3d lies far down, among the s bands, which pull its lower mark down to −5.3 eV, so that isn't given as a value.", "The highest energy at which Rb 4p holds most of the states is −10.36 eV, and the next band begins 6.60 eV above that."]}, "run_times": {"this_property": ["Our DFT code, r²SCAN+rVV10 single point with density of states (15 atoms, 4×4×4 k-mesh, 8×8×8 k-mesh for the density of states): 58 s on 16 vCPUs (Intel Xeon)."]}}